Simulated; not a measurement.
{"formula": "Na2PaU2Se6", "space_group": "C2/m", "property": "magnetic ordering temperature, exchange couplings and magnons", "method": {"name": "r²SCAN+rVV10 fit to collinear orders' energies, with a classical Monte Carlo", "program": "The DFT code and UppASD 6.0.2", "known_error": "Our tests had too few crystals with such spins to give its error."}, "notes": ["These values belong to the calculated collinear order, which may well not be the real one, and another order would have others.", "Because of the f moments of Pa and U, none of the figures below is given as a value.", "The Curie–Weiss temperature is much rougher than an ordering temperature, and can have the wrong sign where couplings compete.", "The remaining notes are on the crystal's structure and ground state.", "Few compounds of Pa have been made, so a missing competing phase is likelier than usual.", "A partly filled 5f shell has several states in r²SCAN, and a calculation can end in one that is up to 0.1 eV per atom above the lowest, with another gap and another ranking of the magnetic orders.", "The ground state's moments on protactinium and uranium are the spins alone, without the orbital moments that spin–orbit coupling brings. The real moments on protactinium and uranium, and their order, may be quite different, or they may vanish.", "r²SCAN puts the filled 5f levels of protactinium and uranium too high and the empty ones too low, so the real gap may be much wider than r²SCAN's.", "The ground state's two gaps alone don't show whether spin–orbit coupling has inverted the bands.", "With spin–orbit coupling a gap in r²SCAN+rVV10 is usually too narrow, unless the bands are inverted, so it needn't be nearer the real one than the gap without.", "r²SCAN+rVV10 can choose the wrong magnetic order, or give one to a crystal that really has none."], "caution": "Some of these results are doubtful; see the notes after them.", "structure": {"cell": {"a": 7.275, "b": 12.532, "c": 7.298, "beta": 109.32}, "sites": [["Na", "4g", 0, 0.1686, 0], ["Pa", "2c", 0, 0, 0.5], ["U", "4h", 0, 0.335, 0.5], ["Se", "4i", 0.2456, 0, 0.2625], ["Se", "8j", 0.2415, 0.1647, 0.7359]], "relaxed_in": "r²SCAN+rVV10", "starting_structure": "a calculated one from the Alexandria database"}, "values": {"curie_temperature_K": null}, "ground_state": {"method": "r²SCAN+rVV10", "program": "dft", "energy_above_hull_meV_per_atom": 50, "magnetic_order": "ferromagnetic", "kind_of_order_is_decided_in_this_method": false}, "notes_on_the_results": {"notes": ["Those differ slightly, which adds to the error of any difference between the runs, and can by itself fail a check.", "The couplings are from the energies of collinear orders, with the relaxed crystal held. 15 runs were made, in cells of up to 22 atoms, of which 1 is left out, for moments that changed their sizes or directions. The k-meshes have 30 to 63 points.", "They are fitted to E = −Σ J e·e over pairs of unit vectors, so a positive J favours parallel spins. There are 8 couplings, out to 7.3 Å, which take in those of longer bonds. Of the couplings, 1 is too small to tell from none, and taken as none. The fit has no separate term for 3 bonds within that reach, the shortest at 7.28 Å, so their couplings are either missing or taken in by others. The fit misses the energies by 0.09 meV per spin, where those energies span 38 meV per spin. The spins are Pa 1.0 and U 3.0 μB, by the orders' net moments. Spin–orbit coupling is left out, and the functional describes the f moments of Pa and U badly, so what follows may be far from the truth.", "The chief couplings in meV, each with the first atom's number of such neighbours: U–U +15.6 (1 at 4.14 Å), +11.0 (2 at 4.22 Å), +1.1 (4 at 7.25 Å); Pa–U +6.1 (4 at 4.19 Å), +5.5 (2 at 4.19 Å); Pa–Pa +0.8 (4 at 7.25 Å), −1.0 (2 at 7.28 Å).", "All of one atom's couplings add up to: Pa +36.5, U +59.8 meV.", "In the model this order is stable against every small turn, so no spiral, canting or other order lies lower.", "In a classical Monte Carlo (UppASD) it orders at 98 K, against 209 K in mean field. In one direction its order has next to no stiffness, since its layers or chains are hardly coupled or since couplings cancel, and a lone layer or chain of such spins never quite orders. So the Monte Carlo's figure is only an estimate: the temperature at which the order spreads across the finite sample that was simulated, or across one of its layers. Whether and where the real crystal orders would depend on its anisotropy and on quantum fluctuations, which are left out. The Curie–Weiss temperature is +198 K for these classical spins.", "Magnons, by UppASD's linear spin-wave theory without anisotropy: their band is 86 meV wide, and some spins twist almost freely, at least in one direction, so no stiffness is given for the long waves.", "With the same couplings, quantum spins that all had one S would have mean-field and Curie–Weiss temperatures (S + 1)/S times as large as these classical ones. But the model's moments differ in size, and if the real spins do too, no such factor holds.", "The remaining notes are on the crystal's structure and ground state.", "The magnetic order is undecided, since the lowest states are too close to rank with confidence.", "The gap depends on the order: in r²SCAN+rVV10 and on the same k-points, another state, with opposed spins and no net moment, has a gap that is 0.13 eV wider."]}, "run_times": {"this_property": ["r²SCAN+rVV10 single point, 12 runs (spin-polarised): from 80 s (11 atoms, 63 k-points) to 4.7 min (22 atoms, 30 k-points) on 16 vCPUs, summing to 35 min.", "r²SCAN+rVV10 single point, 3 runs (22 atoms, 32 k-points, spin-polarised): 40 to 90 s each on 16 vCPUs (Intel Xeon), summing to 3.2 min.", "UppASD, classical Heisenberg Monte Carlo temperature scan with the model's ground state and spin waves (3 spins and 16 couplings per cell, supercells of some thousands of spins): 48 s on 16 vCPUs (Intel Xeon).", "Together these used 10 vCPU-hours."]}}